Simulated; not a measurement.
{"material": "amorphous As₂₄Ge₁₃Te₆₃", "family": "selector and phase-change alloys", "design": {"base": "Te", "second": "As", "second_percent": 24, "third": "Ge", "third_percent": 13, "fourth": null, "fourth_percent": 0}, "nominal_atomic_percent": {"As": 24.0, "Ge": 13.0, "Te": 63.0}, "method": "One cell of this glass, which learned potentials quenched from the melt and DFT then relaxed. One cell's values scatter about the glass's. The melts were cooled under a load, which was chosen to bring six trial glasses near their measured densities. So fast a quench leaves more disorder than a real glass has, and the composition may really crystallise or unmix. VASP then calculated the cells in r²SCAN+rVV10 at one k-point, without spin. A cell counts as relaxed if no force is over 0.15 eV/Å. A learned potential proposes how the ions follow a strain or a field, and directions in which it slides are pinned. That can leave one cell's modulus a fifth too high. The moduli are Voigt's averages, an upper bound. Neighbours are counted within 0.4 Å of the sum of their covalent radii but not across four-membered rings, and their means are over the atoms. The mean bond length averages each kind of bond's median. The formation energy is from the elements' crystals and molecules, whose runs had their own cutoff and k-meshes, with no correction. The electrons' responses are plain r²SCAN's. The spectrum is of independent electrons on a finer mesh, with the empty bands raised by HSE06's shift. Tauc's line is fitted where α is 100,000 to 400,000 per cm. The index is at 1550 nm, from that spectrum alone. The index leaves out the defects' absorption, below the Tauc gap or under 0.25 eV in r²SCAN. A nearly gapless cell's index can be a fifth from the others'.", "check_against_measurements": {"summary": "Against measurements on chalcogenide films and glasses, this method's mean error, and its root-mean-square error in a change, were: density 3% low and 4% (32 cases, and 1 with no value); Young's modulus 14% low and 20% (32 cases); index 7% high and 11% (18 cases); dielectric constant κ 4% high and 24% (8 cases, and 2 with no value); Tauc gap 22% low and 29% (27 cases). Over amorphous materials of all sorts, they were 1% high and 2% for 50 bond lengths, and 1% high and 13% for 53 coordination numbers. Between like materials the Tauc gap did no better than predicting no change. There were too few cases to judge dielectric constant κ. No formation energy or thermal conductivity was compared.", "properties": {"density": {"bar": "met", "least_change_taken_as_resolved": "10%"}, "Young's modulus": {"bar": "missed, with an error in a change of 20%, against a bar of 13% and 44% for predicting no change", "least_change_taken_as_resolved": "22%"}, "refractive index": {"bar": "missed, with an error in a change of 11%, against a bar of 3.5% and 22% for predicting no change", "least_change_taken_as_resolved": "13%"}, "mean bond length": {"bar": "missed, with an error in a change of 2.7% among films, against a bar of 2% and 22% for predicting no change", "least_change_taken_as_resolved": "4%"}, "mean coordination number": {"bar": "missed, with an error in a change of 13% (15% among films), against a bar of 10% and 69% for predicting no change", "least_change_taken_as_resolved": "17%"}}, "failed": {"Tauc gap, between like materials": "an error in a change of 29%, against a bar of 9% and 24% for predicting no change"}}, "atoms_in_the_cell": {"As": 24, "Ge": 13, "Te": 63}, "density_g_per_cm3": 5.381, "youngs_modulus_gpa": 18.917, "mean_coordination": 2.54, "mean_bond_length_angstrom": 2.649, "formation_energy_ev_per_atom": 0.084, "bulk_modulus_gpa": 14.945, "shear_modulus_gpa": 7.338, "failures": [], "structure_from_the_learned_potential": {"cubic_cell_side_angstrom": 14.798, "positions_angstrom": {"As": [[10.229, 0.269, 11.817], [1.561, 6.116, 0.89], [3.279, 12.164, 0.913], [7.568, 6.236, 4.862], [7.355, 6.841, 10.432], [7.276, 8.43, 8.528], [2.024, 8.543, 0.717], [5.053, 9.437, 8.942], [10.146, 1.351, 3.533], [7.443, 0.764, 1.0], [4.451, 8.148, 1.285], [8.31, 1.0, 10.436], [6.81, 13.913, 11.26], [11.166, 13.544, 10.119], [14.725, 14.553, 10.571], [5.47, 11.697, 6.181], [1.801, 0.326, 14.761], [8.971, 2.225, 14.472], [2.19, 4.042, 13.107], [6.429, 2.742, 2.099], [11.352, 6.249, 9.327], [3.867, 14.583, 1.211], [11.748, 12.484, 3.269], [12.902, 5.776, 11.196]], "Ge": [[1.74, 1.107, 5.328], [13.761, 8.046, 2.049], [14.187, 0.68, 2.419], [9.736, 7.421, 10.815], [11.192, 4.694, 5.364], [14.38, 12.563, 14.69], [1.242, 14.315, 8.525], [2.296, 7.165, 4.302], [4.747, 7.239, 13.739], [10.193, 8.932, 4.065], [6.537, 8.305, 12.29], [12.65, 8.266, 8.758], [6.663, 10.066, 3.539]], "Te": [[10.63, 11.214, 1.189], [11.257, 3.915, 12.235], [14.306, 3.72, 10.314], [0.205, 5.814, 3.166], [10.138, 10.023, 10.9], [3.432, 13.125, 9.269], [11.871, 0.784, 1.176], [4.748, 4.63, 13.542], [3.284, 2.553, 3.821], [9.83, 6.984, 6.069], [1.04, 10.409, 7.083], [1.864, 12.151, 13.425], [7.944, 10.704, 5.689], [2.631, 13.445, 5.249], [2.452, 8.117, 12.906], [5.902, 6.925, 6.819], [10.647, 2.193, 6.091], [11.093, 10.263, 8.265], [5.775, 0.804, 7.404], [8.693, 13.263, 12.968], [5.494, 11.158, 14.645], [1.774, 10.875, 9.77], [14.127, 11.979, 10.75], [0.387, 13.044, 2.339], [9.937, 6.661, 13.313], [1.62, 7.258, 8.127], [12.702, 0.586, 9.077], [14.662, 12.934, 6.662], [9.573, 13.827, 8.037], [1.747, 1.945, 7.78], [2.129, 4.497, 10.534], [5.145, 3.091, 5.915], [2.508, 1.503, 12.502], [13.212, 14.608, 13.6], [1.091, 2.436, 1.443], [9.484, 13.632, 4.163], [4.053, 5.899, 2.63], [13.706, 7.586, 6.404], [11.18, 7.216, 2.185], [7.921, 4.428, 0.698], [7.777, 2.452, 4.303], [13.435, 4.845, 6.647], [12.942, 4.144, 14.577], [8.475, 9.07, 13.888], [7.174, 12.061, 1.889], [5.481, 10.518, 11.303], [5.473, 14.005, 4.843], [7.554, 7.775, 2.661], [12.892, 10.41, 14.563], [11.414, 4.45, 2.794], [4.219, 10.194, 4.357], [12.416, 10.431, 4.814], [7.413, 12.468, 9.12], [7.985, 4.297, 8.247], [14.38, 8.572, 10.645], [7.526, 2.702, 12.268], [10.255, 3.063, 9.273], [13.964, 1.334, 4.898], [3.876, 7.247, 9.849], [2.508, 5.375, 6.28], [5.428, 0.702, 14.112], [13.973, 6.748, 14.401], [5.84, 3.068, 9.448]]}}, "structure_relaxed_by_dft": {"cubic_cell_side_angstrom": 14.929, "positions_angstrom": {"As": [[10.331, 0.285, 11.796], [1.502, 6.261, 0.783], [3.264, 12.337, 0.878], [7.753, 6.077, 5.223], [7.508, 6.82, 10.588], [7.453, 8.45, 8.695], [2.106, 8.671, 0.684], [5.266, 9.556, 9.055], [10.178, 1.401, 3.561], [7.473, 0.573, 0.785], [4.514, 8.167, 1.232], [8.41, 0.949, 10.384], [6.972, 13.922, 11.215], [11.368, 13.702, 10.129], [14.928, 14.707, 10.734], [5.409, 11.802, 6.384], [1.809, 0.415, 14.856], [8.952, 2.092, 14.365], [2.098, 4.176, 13.212], [6.431, 2.551, 1.922], [11.499, 6.304, 9.502], [3.923, 14.748, 1.127], [11.839, 12.679, 3.444], [13.127, 5.744, 11.291]], "Ge": [[1.834, 1.09, 5.395], [13.826, 8.185, 2.133], [14.312, 0.834, 2.453], [9.885, 7.4, 11.057], [11.266, 4.807, 5.335], [14.494, 12.799, 14.777], [1.334, 14.424, 8.69], [2.243, 7.262, 4.134], [4.813, 7.271, 13.808], [10.072, 9.073, 4.317], [6.694, 8.296, 12.452], [12.814, 8.323, 8.933], [6.443, 9.828, 3.72]], "Te": [[10.799, 11.531, 1.277], [11.509, 3.97, 12.399], [14.552, 3.961, 9.959], [0.111, 5.836, 3.03], [10.244, 9.993, 11.204], [3.474, 13.184, 9.423], [12.004, 0.818, 1.193], [4.707, 4.651, 13.588], [3.504, 2.425, 3.888], [10.023, 7.102, 6.251], [1.098, 10.501, 7.28], [1.848, 12.319, 13.523], [7.836, 10.816, 5.701], [2.574, 13.493, 5.305], [2.524, 8.28, 13.015], [6.047, 6.959, 7.033], [10.754, 2.292, 6.043], [11.165, 10.278, 8.562], [5.931, 0.809, 7.425], [8.829, 13.394, 13.02], [5.422, 11.253, 14.739], [1.764, 10.912, 10.014], [14.239, 12.137, 10.769], [0.354, 13.316, 2.3], [10.028, 6.566, 13.536], [1.717, 7.346, 8.156], [12.936, 0.67, 9.237], [14.776, 13.012, 6.959], [9.845, 13.957, 7.995], [1.873, 1.904, 7.878], [2.188, 4.658, 10.642], [5.083, 3.125, 6.097], [2.447, 1.644, 12.606], [13.296, 14.874, 13.73], [1.133, 2.481, 1.413], [9.532, 13.842, 4.13], [3.931, 5.89, 2.44], [13.797, 7.73, 6.482], [11.147, 7.556, 2.232], [7.843, 4.281, 0.47], [7.763, 2.388, 4.161], [13.625, 4.974, 6.368], [13.277, 4.341, 14.653], [8.565, 8.973, 14.165], [6.985, 11.75, 2.016], [5.753, 10.545, 11.427], [5.385, 14.033, 4.896], [7.455, 7.514, 3.018], [13.012, 10.634, 14.775], [10.975, 4.843, 2.758], [4.073, 10.094, 4.77], [12.246, 10.583, 5.008], [7.761, 12.493, 9.131], [8.24, 4.416, 8.392], [14.623, 8.616, 10.757], [7.533, 2.642, 12.202], [10.437, 3.044, 9.46], [14.203, 1.395, 4.985], [3.924, 7.441, 9.91], [2.592, 5.571, 6.153], [5.427, 0.593, 14.066], [13.93, 7.058, 14.54], [5.982, 3.138, 9.331]]}}, "run_times": ["melt and quench on a learned NEP in LAMMPS, and an anneal on PET-MAD-S 1.6, 6 runs (100 atoms): 1,277 to 1,502 s each on 4 vCPUs (AMD EPYC).", "r²SCAN+rVV10 relaxation in VASP, 6 runs (100 atoms): 894 to 2,754 s each on 16 vCPUs (AMD EPYC).", "r²SCAN response to a field in VASP, 3 runs (100 atoms): 2,431 to 4,236 s each on 16 vCPUs (AMD EPYC).", "r²SCAN+rVV10 force constants in VASP, 3 runs (100 atoms): 690 to 1,059 s each on 16 vCPUs (AMD EPYC).", "r²SCAN+rVV10 elastic constants in VASP, 6 runs (100 atoms): 915 to 3,003 s each on 16 vCPUs (AMD EPYC).", "HSE06 levels in VASP, 4 runs (100 atoms): 250 to 319 s each on 16 vCPUs (AMD EPYC).", "r²SCAN optical spectrum in VASP, 4 runs (100 atoms): 529 to 2,343 s each on 16 vCPUs (AMD EPYC).", "r²SCAN response to a field in VASP, with no result: 110 s on 16 vCPUs (AMD EPYC)."]}